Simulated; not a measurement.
{"formula": "Na3AgH4", "space_group": "Pmn2_1", "property": "refractive index and optical absorption", "method": {"name": "r²SCAN by independent particles, moved to HSE06's gap, without excitons, local fields, phonons or spin–orbit coupling", "program": "dft", "known_error": "In our tests on 54 crystals with direct gaps over 1.2 eV, it missed the refractive index measured below the gap by 3% on average, while Abbe numbers were about a quarter too high, and absorption near the edge was often only half the measured."}, "notes": ["The onsets share the error of HSE06's gap. In our tests on 80 compounds of Cu or Ag, HSE06 missed the measured gap by 0.35 eV on average, and was usually too narrow.", "The remaining notes are on the crystal's structure and ground state.", "The gap in r²SCAN is typically 20 to 30% too narrow, by our tests."], "structure": {"cell": {"a": 7.009, "b": 6.101, "c": 5.585}, "sites": [["Na", "2a", 0, 0.1267, 0], ["Na", "4b", 0.2453, 0.3253, 0.4985], ["Ag", "2a", 0, 0.8136, 0.4972], ["H", "2a", 0, 0.1043, 0.5884], ["H", "2a", 0, 0.8023, 0.1703], ["H", "4b", 0.2228, 0.684, 0.5931]], "relaxed_in": "r²SCAN", "starting_structure": "a calculated one from the Alexandria database"}, "values": {"refractive_index_at_long_wavelengths": 1.86, "electronic_permittivity": 3.47, "refractive_index_at_589_nm": 1.95, "refractive_index_at_589_nm_by_polarisation": {"along a": 1.94, "along b": 1.95, "along c": 1.96}, "birefringence_at_long_wavelengths": 0.013, "birefringence_at_589_nm": 0.018, "abbe_number": 13, "onset_of_direct_absorption_at_1_per_μm_eV": 3.96, "onset_above_band_gap_eV": 0.42, "onset_of_direct_absorption_at_10_per_μm_eV": 4.15, "direct_absorption_at_589_nm_per_μm": 0, "efficiency_of_an_ideal_solar_cell_0.5_μm_thick_by_direct_absorption_percent": 0.2}, "ground_state": {"method": "r²SCAN", "program": "dft", "energy_above_hull_meV_per_atom": 42, "magnetic_order": "none"}, "notes_on_the_results": {"notes": ["Every transition is moved up by 0.58 eV, which makes the least direct gap 3.55 eV, as in HSE06. That is also its band gap.", "The transition across r²SCAN's least direct gap, at Γ, is weak: its Kane energy 2|p|²/m is 0.11 eV, as a mean over polarisations (0.00 along a, 0.32 along b and 0.00 along c). The first transition at that point whose mean Kane energy is 1 eV or more lies 0.59 eV higher.", "Direct absorption that is under 1 per μm, but can still matter in a thick piece, begins at the least direct gap of 3.55 eV.", "Some polarisation reaches 1 per μm at 3.90 eV, and at 4.04 eV all of them do, a spread of 0.14 eV. By axis, it is first reached at 4.04 eV along a, 3.98 eV along b and 3.90 eV along c.", "Up to 11 eV, the mean ε₂, smoothed by 0.1 eV, has a peak of 7.1 at 5.0 eV."]}, "run_times": {"this_property": ["HSE06 single point with band energies (16 atoms, 54 k-points, bands at 6 k-points): 38 s on 16 vCPUs (Intel Xeon).", "r²SCAN single point with independent-particle optics (16 atoms, 72 k-points, 36-point k-mesh for the optics, 101 bands, k·p interpolation between the k-points): 72 s on 4 vCPUs (Intel Xeon).", "r²SCAN single point with independent-particle optics (16 atoms, 72 k-points, 1 k-point for the optics, 27 empty bands): 29 s on 4 vCPUs (Intel Xeon).", "Together these used 17 vCPU-minutes."]}}